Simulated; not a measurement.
{"formula": "Ti4Ni2C", "space_group": "Fd-3m", "property": "Bader charges", "method": {"name": "r²SCAN, with Bader's analysis of the density", "program": "our DFT code", "known_error": "In our tests on over 100 crystals, our DFT code's and VASP's mean charges of an element differed by 0.01 e in the median, and by about 0.3 e at most, in perchlorates, where our DFT code's match a calculation with all the electrons."}, "notes": ["Sites are numbered by element in the order of the structure's list, and are given only where an element's atoms differ by 0.05 e or more.", "A Bader charge is not an oxidation state: in a salt it's usually smaller, and in an alloy it also counts how the atoms share the space.", "Our own script averages the atoms' charges, and gives any maximum of the density on a bond between two like atoms of a non-metal or metalloid to those atoms.", "Electrons between the atoms, as in an electride, count as an atom's unless the density has a maximum there."], "structure": {"origin_choice": 2, "cell": {"a": 11.352}, "sites": [["Ti", "16c", 0, 0, 0], ["Ti", "48f", 0.4403, 0.125, 0.125], ["Ni", "32e", 0.2093, 0.2093, 0.2093], ["C", "16d", 0.5, 0.5, 0.5]], "relaxed_in": "r²SCAN", "starting_structure": "a calculated one from the Alexandria database"}, "values": {"mean_charges_e": {"Ti": 1.33, "Ni": -1.59, "C": -2.14}, "charges_of_unlike_sites_e": {"Ti1": 1.1, "Ti2": 1.41}, "mean_basin_volumes_Å3": {"Ti": 10.4, "Ni": 18.3, "C": 13.3}}, "ground_state": {"method": "r²SCAN", "program": "our DFT code", "energy_above_hull_meV_per_atom": 0, "magnetic_order": "none"}, "run_times": {"this_property": ["Our DFT code, r²SCAN single point with Bader charges (28 atoms, 6×6×6 k-mesh): 88 s on 4 vCPUs (Intel Xeon)."]}}